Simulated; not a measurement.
{"formula": "V3Cr3Sn2", "space_group": "R32", "property": "plasma frequency and Fermi velocity", "method": {"name": "r²SCAN", "program": "The DFT code and BoltzTraP2 26.3.1", "known_error": "In our tests on 28 metals, its plasma frequencies missed the measured ones by 13% in the median and were mostly too high, most of all in the magnets Fe and FeSn, at 1.7 and 2.6 times the measured."}, "notes": ["BoltzTraP2 interpolated the bands from 410 irreducible k-points. The sums over the Fermi surface are at 300 K, without spin–orbit coupling, averaged over magnetic domains. The plasma frequency is Drude's, unscreened. All electrons are taken to have one mean free path λ, which isn't calculated. Correlations that make electrons heavier are left out.", "These are the figures of the magnetic order that is given, and can change much with that order.", "The remaining notes are on the crystal's structure and ground state.", "r²SCAN puts the magnetic metals Cr, Fe and Co too low in energy beside many of their compounds, so one that has been made can seem unstable, most of all where that element is among its competing phases. r²SCAN puts grey tin, the reference for Sn, about 0.1 eV per atom too far below white tin, the metal (against the real difference in Mehl et al., arXiv:2010.07168). So a metal's formation energy can be about 0.1 eV too high for each Sn atom, as our fit to measured intermetallics also finds, with a wide scatter. That changes its energy above the hull only where elemental Sn is a competing phase.", "r²SCAN can give a metal moments that are too large, or that the real one lacks, and can choose the wrong order.", "r²SCAN's large moments on V or Cr made several metals' volumes over 5% too large in our tests."], "caution": "The crystal's structure or ground state is in some doubt; see the notes after the results.", "values": {"plasma_frequency_eV": 2.03, "rms_fermi_velocity_1e5_m_per_s": 2.77, "resistivity_times_mean_free_path_1e-16_ohm_m2": 34.8, "lowest_plasma_frequency_eV": 2.0, "highest_plasma_frequency_eV": 2.08, "resistivity_times_mean_free_path_along_best_axis_1e-16_ohm_m2": 33.3, "resistivity_times_mean_free_path_along_worst_axis_1e-16_ohm_m2": 35.6, "spin_polarisation_of_current_percent": -13}, "structure": {"cell": {"a": 7.178, "c": 8.773}, "sites": [["V", "9d", 0.7526, 0, 0], ["Cr", "9e", 0.2468, 0, 0.5], ["Sn", "6c", 0, 0, 0.2496]], "relaxed_in": "r²SCAN", "starting_structure": "a guess, made by putting other elements into a structure that a learned potential had relaxed, and scaling its cell"}, "ground_state": {"method": "r²SCAN", "program": "dft", "energy_above_hull_meV_per_atom": 98, "magnetic_order": "ferrimagnetic"}, "notes_on_the_results": {"notes": ["The plasma frequency is 2.00 eV in the ab plane and 2.08 along c, with a root mean square of 2.03.", "The resistivity times λ is 35.6 × 10⁻¹⁶ Ω m² in the ab plane and 33.3 along c, with a harmonic mean of 34.8.", "The mean plasma frequency is 1.34 eV for the majority spin and 1.52 eV for the minority spin, which add in squares. In these sums the two spins have 0.12 and 0.21 states per eV and atom, with root-mean-square velocities of 3.00 and 2.62 × 10⁵ m/s. With one relaxation time, the current's spin polarisation is 13%, in favour of the minority spin.", "The remaining notes are on the crystal's structure and ground state.", "A non-collinear magnetic order, of which none was calculated, is likely to be lower.", "In its magnetic order, a distortion strains the crystal by up to 0.8% and shifts atoms by up to 0.07 Å, which is averaged out in the structure that is given."]}, "run_times": {"this_property": ["r²SCAN single point with band energies, 3 runs (8 atoms, 700 k-points, spin-polarised): from 39 s (bands at 171 k-points) to 60 s (bands at 410 k-points) on 16 vCPUs (AMD EPYC), summing to 2.6 min.", "BoltzTraP2, band interpolation and Boltzmann transport, 2 runs (8 atoms, 8 bands): 4 s (171 irreducible k-points) and 5 s (410 irreducible k-points) on 4 vCPUs (AMD EPYC).", "Together these used 42 vCPU-minutes."]}}